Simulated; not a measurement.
{"formula": "Ca11Si4O18S", "space_group": "I4/mmm", "property": "refractive index and optical absorption", "method": {"name": "r²SCAN by independent particles, moved to HSE06's gap, without excitons, local fields, phonons or spin–orbit coupling", "program": "dft", "known_error": "In our tests on 54 crystals with direct gaps over 1.2 eV, it missed the refractive index measured below the gap by 3% on average, while Abbe numbers were about a quarter too high, and absorption near the edge was often only half the measured."}, "notes": ["The remaining notes are on the crystal's structure and ground state.", "A measured crystal that otherwise matches it is reported with a distortion to a lower symmetry, which the calculated one lacks.", "The gap in r²SCAN is typically 20 to 30% too narrow, by our tests."], "values": {"refractive_index_at_long_wavelengths": 1.75, "electronic_permittivity": 3.05, "refractive_index_at_589_nm": 1.77, "refractive_index_at_589_nm_by_polarisation": {"across c": 1.77, "along c": 1.78}, "birefringence_at_long_wavelengths": 0.015, "birefringence_at_589_nm": 0.015, "abbe_number": 43, "onset_of_direct_absorption_at_1_per_μm_eV": 5.14, "onset_above_band_gap_eV": 0.11, "onset_of_direct_absorption_at_10_per_μm_eV": 6.13, "direct_absorption_at_589_nm_per_μm": 0, "efficiency_of_an_ideal_solar_cell_0.5_μm_thick_by_direct_absorption_percent": 0.0}, "measured": ["Measured on Ca11(SiO4)4O2S (jasmundite, I-4m2): refractive index 1.75 (at 589 nm).", "Measured on Ca11(SiO4)4O2S (jasmundite, I-4m2): refractive index 1.715 (at 589 nm, in the basal plane).", "Measured on Ca11(SiO4)4O2S (jasmundite, I-4m2): refractive index 1.728 (at 589 nm, along c)."], "structure": {"cell": {"a": 10.425, "c": 8.829}, "sites": [["Ca", "2a", 0, 0, 0], ["Ca", "4c", 0, 0.5, 0], ["Ca", "16n", 0, 0.2492, 0.3011], ["Si", "8h", 0.2107, 0.2107, 0], ["O", "4d", 0, 0.5, 0.25], ["O", "16l", 0.1813, 0.3642, 0], ["O", "16m", 0.1446, 0.1446, 0.149], ["S", "2b", 0, 0, 0.5]], "relaxed_in": "r²SCAN", "starting_structure": "a measured one from the Crystallography Open Database"}, "ground_state": {"method": "r²SCAN", "program": "dft", "energy_above_hull_meV_per_atom": 21, "magnetic_order": "none"}, "notes_on_the_results": {"notes": ["Every transition is moved up by 0.81 eV, which makes the least direct gap 5.03 eV, as in HSE06. That is also its band gap.", "The transition across r²SCAN's least direct gap, at Γ, is weak: its Kane energy 2|p|²/m is 0.18 eV, as a mean over polarisations (0.00 across c and 0.55 along c). The first transition at that point whose mean Kane energy is 1 eV or more lies 0.09 eV higher.", "Some polarisation reaches 1 per μm at 5.13 eV, and at 5.39 eV all of them do, a spread of 0.26 eV. By axis, it is first reached at 5.13 eV across c and 5.39 eV along c.", "Up to 12 eV, the mean ε₂, smoothed, has peaks of 3.3 at 7.6 eV and 4.1 at 11.0 eV.", "The onsets share the error of HSE06's gap. In our tests on crystals other than halides to which it gave 4 to 6 eV, HSE06 missed 14 measured band gaps by 0.4 eV on average, nearly always too narrow, and 28 edges of absorption by as much, either way.", "The remaining notes are on the crystal's structure and ground state.", "The crystal's relaxation began in space group I-4m2 with 34 atoms in the primitive cell, and ended within 0.03 Å of the higher symmetry of space group I4/mmm."]}, "run_times": {"this_property": ["HSE06 single point with band energies (34 atoms, 3×3×3 k-mesh, bands at 1 k-point): 42 s on 16 vCPUs (AMD EPYC).", "r²SCAN single point with independent-particle optics, 2 runs (34 atoms, 32 k-points): 25 s (1 k-point for the optics, 114 empty bands) and 8.3 min (157 empty bands) on 4 vCPUs (AMD EPYC).", "Together these used 46 vCPU-minutes."]}}